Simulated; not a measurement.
{"formula": "Ti2NbMo2", "space_group": "R-3m", "property": "relaxed structure and formation energy", "method": {"name": "r²SCAN", "program": "dft", "known_error": "On alloys and other crystals with few anions or none in our tests, it missed measured formation enthalpies by 0.05 eV per atom and volumes by 1.5% on average. Its competing phases and elements may have used one too. Put on one zero, their energies agreed within 0.13 meV per atom in nine of ten, but about one magnetic run in fifty ended in another state."}, "notes": ["A learned potential took the relaxation's first steps, and DFT finished it. No distortion of lower symmetry was looked for, except any that an order of spins or orbitals brings, so the crystal may be unstable against one.", "The hull is built from a list of measured and predicted phases of these elements, in the same method. Most of those were relaxed by a learned potential and then loosely by DFT, which in a few left the potential's cell as it was.", "In our tests the cohesive energies of 22 transition metals missed by 0.4 eV per atom on average, and a compound carries its elements' errors in proportion.", "The states at the Fermi level are averaged over about 0.1 eV.", "The formation energy is relative to ω-Ti (lower in r²SCAN than its usual form), bcc Nb and bcc Mo.", "Our list of phases has no other structure of this formula, so none was compared."], "caution": "Some of these results are doubtful; see the notes after them.", "values": {"formation_energy_eV_per_atom": -0.107, "energy_above_hull_meV_per_atom": 0, "cohesive_energy_eV_per_atom": 5.52, "band_gap_eV": 0.0, "states_at_fermi_level_per_eV_per_atom": 1.07, "unenhanced_sommerfeld_coefficient_mJ_per_K2_per_mol_of_atoms": 2.51, "density_g_per_cm3": 7.69, "volume_Å3_per_atom": 16.43, "magnetic_order": "ferromagnetic", "kind_of_order_is_decided_in_this_method": false, "net_moment_μB_per_formula_unit": 0.3, "dimensions_of_bonding": 3, "is_polar": false, "nearest_neighbours_Å": {"Mo–Mo": 2.6, "Ti–Mo": 2.7, "Nb–Mo": 2.8}, "neighbours": {"Ti": "7 Mo (3 at 2.70, 1 at 2.76 and 3 at 3.22 Å), 3 Ti at 2.87 Å and 4 Nb (1 at 2.93 and 3 at 3.13 Å)", "Nb": "6 Mo at 2.80 Å and 8 Ti (2 at 2.93 and 6 at 3.13 Å)", "Mo": "4 Mo (1 at 2.60 and 3 at 3.32 Å), 7 Ti (3 at 2.70, 1 at 2.76 and 3 at 3.22 Å) and 3 Nb at 2.80 Å"}, "lowest_mixture_of_other_formulas": [{"formula": "Ti3Mo2", "space_group": "R-3m", "share_of_atoms": 0.4, "formation_energy_eV_per_atom": -0.101, "structure_is_by_analogy": true}, {"formula": "Nb5Mo4", "space_group": "P-3m1", "share_of_atoms": 0.36, "formation_energy_eV_per_atom": -0.125, "structure_is_by_analogy": true}, {"formula": "Ti2Mo", "space_group": "C2/m", "share_of_atoms": 0.24, "formation_energy_eV_per_atom": -0.087, "structure_is_by_analogy": true}], "energy_above_that_mixture_meV_per_atom": -1}, "structure": {"cell": {"a": 4.509, "c": 13.996}, "sites": [["Ti", "6c", 0, 0, 0.2096], ["Nb", "3a", 0, 0, 0], ["Mo", "6c", 0, 0, 0.407]], "relaxed_in": "r²SCAN", "before_relaxation": {"source": "a calculated one from the Open Quantum Materials Database", "space_group": "R-3m", "cell": {"a": 4.52, "c": 13.952}, "sites": [["Ti", "6c", 0, 0, 0.2085], ["Nb", "3a", 0, 0, 0], ["Mo", "6c", 0, 0, 0.4066]]}}, "notes_on_the_results": {"notes": ["The relaxed crystal is itself among the listed phases, one from OQMD.", "The magnetic order is undecided, since the lowest states are too close to rank with confidence. DFT often gives a metal weak moments that the real one lacks, so this one's may not be real."]}, "run_times": {"relaxation_and_ground_state": ["The learned potential PET-MAD, first guess at the structure, which DFT may not use (5 atoms): 15 s on 4 vCPUs (Intel Xeon).", "r²SCAN single point, 11 runs: from 4 s (5 atoms, 432 k-points, light settings) to 67 s (10 atoms, 216 k-points, spin-polarised, light settings) on 4 vCPUs, summing to 2.9 min.", "r²SCAN single point, 2 runs (5 atoms, 11×11×11 k-mesh): 3 s and 3 s (spin-polarised) on one H100 GPU.", "r²SCAN relaxation, 2 runs (5 atoms): 6 s (448 k-points, 5 steps) and 15 s (11×11×11 k-mesh, spin-polarised, 4 steps) on 16 vCPUs (Intel Xeon).", "r²SCAN single point with band energies (5 atoms, 11×11×11 k-mesh, bands at 292 k-points, spin-polarised): 34 s on 4 vCPUs (Intel Xeon 6975P-C).", "Together these used 20 vCPU-minutes and 6 s of an H100."]}}